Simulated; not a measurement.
{"material": "amorphous SiO₂/largely crystalline HfO₂ with an oxide layer of 50% Nd and 50% U, at 3.6×10¹⁴ cations/cm²", "family": "thinner and thicker dipole layers between amorphous silica and largely crystalline hafnia", "design": {"dopant": "U", "codopant": "Nd", "share": 50, "cations": 4}, "added_cations_1e14_per_cm2": {"Nd": 1.81, "U": 1.81}, "method": "Learned potentials made this structure. NEP89 quenched the two films, and PET-MAD relaxed them, and then, with every mass set to 25 u, melted the middle of the stack at 5000 K, held it at 3200 K for 4.5 ps, cooled it to 1400 K in 9 ps and then to 100 K, and relaxed it. r²SCAN in our DFT code at 500 eV (PAW, Γ point, dipole correction) then relaxed it for up to 12 steps, towards 0.12 eV/Å. Atoms tagged 0 stayed where the potentials put them, and those tagged 2 moved as one body. The undoped stacks' and crystalline oxides' values were calculated beforehand in our DFT code, with the same PAW files. A threshold shift is the vacuum step of a blank, which is the same stack with a layer of HfO₂, less this stack's. The learned potential is poor for open 4f shells, so it melted La in place of Nd, and only the DFT relaxation tells the two apart. There Nd is trivalent, with its 4f electrons held in the core, so their levels are left out of the gap. The blank's layer has as many cations as this one. What HSE06 adds to the blank is taken from a blank with eight. No cell was tested for whether bonds still join the silica to the hafnia.", "check_against_measurements": "At this dose the method failed its check. With La, Al and Y, mean shifts from the blank were 0.165 V off, where predicting no shift gives 0.166, though the three came out in the measured order. From the stack with no layer, which wasn't the check's zero, they were 0.05 V off. The measured values were interpolated or scaled from other doses, and the other elements and quantities are unchecked at this one. No measured shift was compared for Nd. No measured shift was compared for U.", "limits": "There is no silicon channel, gate metal or fixed charge, and the layer was put at the interface by hand. The potentials have no explicit long-range electrostatics. PET-MAD's energies favour large dipoles more than r²SCAN's do, so it probably exaggerates differences between layers. The slab's free faces can set its gap. The melt's height is fixed by an assumed volume for each oxide, which the added thickness mostly repeats.", "note": "This is one small glass. Its step scatters from glass to glass by 0.6 to 1.2 V, depending on the layer, so only the mean of many is a prediction. A state's shares are as our DFT code divides it among the atoms, and another division would give other shares.", "caution": "Some of these results are doubtful; see the notes after them.", "zero_of_the_shifts": "The blank only adds HfO₂ to HfO₂, which should shift nothing, yet its vacuum step lies 0.21 ± 0.05 V from that of the stack with no layer, for an unknown cause. So the zero of these shifts is unsure by about that much, and those from the blank were mostly more negative than the measured ones.", "threshold_shift_of_all_cells_V": {"mean": -0.228, "standard_error": 0.063, "cells": 125, "mean_from_the_stack_with_no_layer": -0.016}, "r2SCAN": {"vacuum_step_hafnia_less_silica_eV": -0.093, "slab_gap_eV": 0.332, "highest_filled_state_shares": {"Si": 0.0, "O": 0.95, "Hf": 0.05, "Nd": 0.0, "U": 0.0}, "lowest_empty_state_shares": {"Si": 0.0, "O": 0.09, "Hf": 0.0, "Nd": 0.0, "U": 0.9}, "threshold_shift_V": -1.865, "largest_force_left_eV_per_angstrom": 0.592, "dopants": {"Nd": {"effective_coordination_number": 5.02, "oxygen_bond_angstrom": 2.37, "share_of_its_oxygens_on_Si": 0.36, "share_of_its_oxygens_on_Hf": 0.82}, "U": {"effective_coordination_number": 3.94, "oxygen_bond_angstrom": 1.98, "share_of_its_oxygens_on_Si": 0.67, "share_of_its_oxygens_on_Hf": 0.33}}, "Si_O_Si_bridges": 39, "oxygens_on_one_Si": 18, "O_O_bonds": 0}, "structure_from_the_learned_potentials": {"cell_angstrom": [10.5, 10.5, 28.0], "elements": "Si Si Si O Si O Si O O O O Si Si Si Si O O Si O Si Si O O Si O Si O O Si O O Si O Si O Si Si O Si Si Si O O O O O O O O Si O O O O Si O O O O O O O O O O O O O O O O O O Hf Hf O O O O O O O O O Hf O O O O O O O O Hf O O O Hf O Hf O O Hf O Hf Hf Hf O O O Hf O O Hf Hf O O Hf O O Hf Hf O O O Hf Hf O O Hf Hf O Hf O O O O Hf Hf O O Hf O O Nd O O O U Nd O O O O O O U", "tags": "1011110001110111010111011010011010000100011100000101010010010000010101112111121121112221222121112212112211222222221122221121211112112121121212211111111111111", "positions_angstrom": [[4.522, 7.434, 13.15], [4.583, 10.281, 6.116], [6.528, 7.773, 10.987], [3.85, 2.516, 11.696], [8.666, 9.96, 10.71], [7.985, 3.837, 10.151], [7.96, 3.932, 8.502], [3.571, 0.845, 5.359], [2.392, 4.998, 7.621], [10.351, 7.2, 17.07], [6.024, 6.92, 9.69], [8.975, 6.487, 11.868], [2.43, 1.911, 5.876], [2.832, 1.243, 11.511], [3.27, 5.6, 11.077], [2.902, 0.888, 9.905], [4.439, 0.126, 7.719], [1.133, 7.996, 16.49], [9.932, 1.533, 7.375], [6.349, 6.396, 15.431], [8.604, 3.559, 11.706], [3.809, 8.516, 14.174], [4.771, 2.489, 8.897], [10.421, 8.442, 13.808], [4.773, 4.822, 10.931], [3.667, 1.329, 8.521], [5.3, 8.206, 11.946], [2.744, 3.464, 5.447], [8.448, 7.494, 6.673], [7.331, 9.069, 10.437], [1.494, 1.707, 12.27], [3.612, 7.319, 6.404], [3.398, 6.56, 12.392], [7.721, 10.218, 5.935], [0.664, 5.128, 5.755], [2.115, 6.365, 8.452], [6.062, 6.389, 8.142], [6.905, 7.846, 15.849], [2.249, 4.91, 5.996], [8.604, 1.15, 8.228], [9.87, 1.815, 5.771], [3.212, 6.369, 9.658], [9.939, 8.999, 10.262], [9.036, 6.573, 10.25], [9.361, 3.34, 5.434], [0.924, 1.578, 5.306], [7.606, 2.42, 8.044], [9.434, 7.773, 7.951], [8.337, 8.736, 5.633], [9.964, 7.594, 9.432], [4.711, 6.505, 7.282], [3.46, 10.484, 12.335], [7.852, 10.403, 7.548], [9.62, 2.375, 11.76], [9.651, 4.77, 6.177], [9.295, 4.494, 7.75], [0.799, 6.735, 9.268], [6.132, 10.405, 5.59], [3.072, 6.178, 5.347], [5.448, 6.49, 14.07], [4.128, 8.732, 5.817], [7.008, 7.414, 7.367], [8.808, 6.131, 5.843], [6.715, 4.896, 8.132], [2.352, 7.602, 7.413], [8.563, 0.035, 12.224], [8.712, 0.802, 5.192], [10.12, 7.277, 12.673], [2.51, 1.845, 7.503], [8.81, 0.761, 9.751], [9.266, 4.942, 12.218], [2.484, 4.963, 15.056], [8.686, 1.55, 22.735], [3.242, 5.408, 16.737], [8.337, 10.02, 18.72], [4.173, 3.35, 17.02], [6.069, 10.232, 14.251], [8.655, 3.301, 20.78], [7.518, 8.149, 18.575], [0.85, 1.269, 15.088], [1.001, 8.536, 22.808], [4.831, 8.343, 19.129], [9.671, 3.227, 14.183], [9.682, 2.954, 16.884], [4.81, 5.038, 21.265], [8.689, 8.542, 22.744], [8.653, 10.29, 20.788], [4.782, 5.134, 19.179], [5.93, 3.292, 20.968], [3.44, 1.543, 22.747], [8.658, 6.8, 20.779], [4.666, 1.564, 18.955], [0.685, 6.795, 20.979], [6.984, 1.175, 13.303], [2.106, 4.609, 18.101], [9.961, 4.999, 19.175], [3.441, 8.534, 22.735], [7.399, 6.792, 22.361], [9.458, 1.493, 19.05], [10.066, 5.046, 21.266], [7.444, 6.947, 12.079], [4.215, 0.251, 16.375], [7.394, 3.296, 22.361], [3.406, 6.772, 20.787], [9.182, 6.851, 18.617], [5.576, 1.848, 17.032], [10.066, 8.541, 21.278], [3.4, 10.295, 20.79], [3.401, 3.283, 20.781], [3.439, 5.029, 22.741], [10.066, 1.544, 21.273], [0.999, 1.544, 22.803], [0.996, 5.044, 22.799], [7.397, 10.294, 22.369], [5.912, 6.649, 18.6], [5.265, 6.127, 16.674], [0.678, 3.294, 20.982], [2.15, 10.29, 22.378], [6.25, 8.539, 22.792], [0.679, 10.291, 20.995], [8.739, 3.457, 18.637], [10.259, 1.118, 13.321], [6.245, 5.043, 22.79], [1.85, 1.54, 18.177], [8.686, 5.05, 22.732], [0.288, 1.082, 16.955], [7.665, 9.663, 15.612], [2.546, 7.34, 16.988], [8.524, 0.943, 14.578], [2.149, 6.786, 22.372], [8.166, 3.34, 15.46], [1.33, 9.594, 16.919], [4.809, 1.543, 21.271], [9.894, 8.711, 19.23], [6.247, 1.549, 22.794], [7.172, 3.0, 17.456], [7.44, 5.201, 15.319], [4.817, 8.538, 21.268], [3.08, 3.043, 18.691], [5.925, 10.293, 20.984], [0.544, 9.768, 13.141], [2.15, 3.29, 22.37], [5.931, 6.788, 20.97], [6.437, 2.302, 15.027], [3.262, 9.817, 18.368], [3.644, 1.806, 14.328], [2.049, 4.644, 11.368], [9.259, 10.204, 16.937], [5.581, 3.012, 10.787], [1.294, 4.087, 13.435], [9.03, 8.745, 14.532], [6.149, 1.245, 11.285], [1.018, 7.864, 14.856], [7.618, 5.516, 18.396], [7.178, 3.251, 12.487], [6.811, 0.141, 17.354], [3.608, 0.006, 14.409]]}, "structure_after_r2SCAN": {"cell_angstrom": [10.5, 10.5, 28.0], "elements": "Si Si Si O Si O Si O O O O Si Si Si Si O O Si O Si Si O O Si O Si O O Si O O Si O Si O Si Si O Si Si Si O O O O O O O O Si O O O O Si O O O O O O O O O O O O O O O O O O Hf Hf O O O O O O O O O Hf O O O O O O O O Hf O O O Hf O Hf O O Hf O Hf Hf Hf O O O Hf O O Hf Hf O O Hf O O Hf Hf O O O Hf Hf O O Hf Hf O Hf O O O O Hf Hf O O Hf O O Nd O O O U Nd O O O O O O U", "tags": "1011110001110111010111011010011010000100011100000101010010010000010101112111121121112221222121112212112211222222221122221121211112112121121212211111111111111", "positions_angstrom": [[4.424, 7.058, 13.092], [4.583, 10.281, 6.116], [6.51, 7.645, 11.019], [4.002, 2.329, 11.817], [8.639, 9.851, 10.651], [7.986, 3.756, 10.137], [7.96, 3.932, 8.502], [3.571, 0.845, 5.359], [2.392, 4.998, 7.621], [10.345, 6.512, 16.762], [6.045, 6.849, 9.689], [8.998, 6.292, 11.78], [2.43, 1.911, 5.876], [2.921, 1.104, 11.547], [3.286, 5.358, 10.922], [2.941, 0.88, 9.914], [4.439, 0.126, 7.719], [1.148, 7.37, 16.325], [9.932, 1.533, 7.375], [6.354, 5.74, 15.176], [8.664, 3.336, 11.632], [3.674, 8.116, 14.076], [4.771, 2.489, 8.897], [10.553, 8.177, 13.583], [4.838, 4.645, 10.852], [3.667, 1.329, 8.521], [5.214, 7.885, 11.929], [2.744, 3.464, 5.447], [8.448, 7.494, 6.673], [7.256, 9.0, 10.506], [1.595, 1.575, 12.342], [3.612, 7.319, 6.404], [3.282, 6.202, 12.313], [7.721, 10.218, 5.935], [0.664, 5.128, 5.755], [2.115, 6.365, 8.452], [6.062, 6.389, 8.142], [7.095, 7.124, 15.53], [2.249, 4.91, 5.996], [8.604, 1.15, 8.228], [9.87, 1.815, 5.771], [3.245, 6.318, 9.625], [9.88, 8.858, 10.271], [9.016, 6.367, 10.152], [9.361, 3.34, 5.434], [0.924, 1.578, 5.306], [7.606, 2.42, 8.044], [9.434, 7.773, 7.951], [8.337, 8.736, 5.633], [9.934, 7.476, 9.421], [4.711, 6.505, 7.282], [3.474, 10.252, 12.26], [7.852, 10.403, 7.548], [9.834, 2.306, 11.579], [9.651, 4.77, 6.177], [9.295, 4.494, 7.75], [0.807, 6.69, 9.284], [6.132, 10.405, 5.59], [3.072, 6.178, 5.347], [5.379, 6.009, 13.875], [4.128, 8.732, 5.817], [7.008, 7.414, 7.367], [8.808, 6.131, 5.843], [6.715, 4.896, 8.132], [2.352, 7.602, 7.413], [8.65, -0.053, 12.149], [8.712, 0.802, 5.192], [10.293, 7.002, 12.436], [2.51, 1.845, 7.503], [8.798, 0.672, 9.724], [9.207, 4.752, 12.229], [2.488, 4.37, 14.709], [8.698, 0.764, 22.473], [3.243, 4.713, 16.409], [8.313, 9.228, 18.477], [4.21, 2.68, 16.74], [6.239, 9.588, 14.054], [8.667, 2.514, 20.518], [7.515, 7.361, 18.275], [0.887, 0.554, 15.03], [1.013, 7.75, 22.546], [4.835, 7.586, 18.864], [9.879, 2.798, 14.078], [9.689, 2.264, 16.711], [4.822, 4.252, 21.002], [8.701, 7.756, 22.482], [8.665, 9.503, 20.526], [4.774, 4.315, 18.901], [5.942, 2.505, 20.706], [3.452, 0.756, 22.485], [8.67, 6.014, 20.517], [4.671, 0.823, 18.658], [0.697, 6.008, 20.717], [6.873, 0.681, 13.224], [2.116, 3.9, 17.761], [9.983, 4.241, 18.901], [3.453, 7.747, 22.473], [7.411, 6.005, 22.099], [9.499, 0.72, 18.789], [10.078, 4.26, 21.004], [7.514, 6.852, 12.057], [4.13, -0.409, 16.105], [7.406, 2.51, 22.099], [3.418, 5.985, 20.525], [9.198, 6.082, 18.344], [5.541, 1.154, 16.749], [10.078, 7.755, 21.016], [3.412, 9.509, 20.528], [3.413, 2.496, 20.519], [3.451, 4.243, 22.479], [10.078, 0.757, 21.011], [1.011, 0.758, 22.541], [1.008, 4.258, 22.537], [7.409, 9.507, 22.107], [5.899, 5.889, 18.391], [5.284, 5.497, 16.427], [0.69, 2.507, 20.72], [2.162, 9.503, 22.116], [6.262, 7.753, 22.53], [0.691, 9.505, 20.733], [8.708, 2.752, 18.42], [10.282, 0.9, 13.259], [6.257, 4.256, 22.528], [1.901, 0.866, 18.028], [8.698, 4.264, 22.469], [0.273, 0.398, 16.947], [7.656, 8.99, 15.391], [2.542, 6.636, 16.705], [8.493, 0.727, 14.486], [2.161, 5.999, 22.109], [8.203, 2.651, 15.288], [1.375, 8.914, 16.894], [4.821, 0.757, 21.008], [9.876, 7.923, 18.967], [6.259, 0.762, 22.532], [7.186, 2.265, 17.172], [7.373, 4.492, 15.006], [4.829, 7.751, 21.006], [3.14, 2.412, 18.44], [5.937, 9.506, 20.722], [0.747, 9.506, 12.977], [2.162, 2.503, 22.107], [5.943, 6.002, 20.708], [6.281, 1.775, 14.777], [3.361, 9.192, 18.145], [3.479, 1.298, 14.332], [2.126, 4.301, 10.998], [9.271, 9.48, 16.728], [5.641, 2.847, 10.784], [1.153, 3.971, 13.036], [9.101, 8.512, 14.125], [6.116, 1.053, 11.092], [1.042, 7.532, 14.689], [7.618, 4.719, 18.17], [7.284, 2.882, 12.391], [6.796, -0.569, 17.106], [3.046, -0.447, 14.331]]}, "notes_on_the_results": {"known_limit": "Where our DFT code holds a lanthanide's 4f shell in the core, it uses pslibrary's PAW files with an added f projector. That projector was set by agreement with VASP, so a repeat in VASP isn't wholly independent. "}, "run_times": ["melt and quench of 2 cells with the learned potential PET-MAD, 64 runs (157 atoms): 1,991 to 5,179 s each on 4 vCPUs (AMD EPYC, Intel Xeon).", "r²SCAN relaxation in our DFT code, 126 runs (157 atoms): 367 to 2,082 s each on 16 vCPUs (AMD EPYC, Intel Xeon).", "HSE06 single point in our DFT code, 4 runs (157 atoms): 545 to 947 s each on 16 vCPUs (AMD EPYC)."]}